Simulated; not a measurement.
{"formula": "La2PtCuZn4", "space_group": "Amm2", "property": "electric field gradients and quadrupole couplings", "method": {"name": "r²SCAN", "program": "dft", "known_error": "These runs use's own PAW data, which differ from the ground state's."}, "notes": ["The gradients are for atoms at rest. Vzz is the tensor's principal value of largest size. A coupling is the size of eQVzz/h, for the isotope's tabulated quadrupole moment Q (Stone, IAEA, INDC(NDS)-0833, 2021). A site's number counts its element's sites in the structure's order.", "Spin–orbit coupling is left out, which can move the gradients at and beside Pt. In our tests it moved some heavy elements' by next to nothing, and Bi's in Bi₂Se₃ by over half.", "We haven't compared a gradient at Pt with measurement, so the known error doesn't cover it."], "structure": {"cell": {"a": 7.205, "b": 4.356, "c": 9.939}, "sites": [["La", "2a", 0, 0, 0], ["La", "2b", 0.5, 0, 0.142], ["Pt", "2a", 0, 0, 0.2839], ["Cu", "2b", 0.5, 0, 0.8541], ["Zn", "4c", 0.1963, 0, 0.7173], ["Zn", "4c", 0.3159, 0, 0.4265]], "relaxed_in": "r²SCAN", "starting_structure": "a calculated one from the Open Quantum Materials Database"}, "values": {"sites": {"La1": {"Vzz_1e21_V_per_m2": 9.16, "asymmetry": 0.09, "isotope": "139La", "quadrupole_coupling_size_MHz": 45.6, "highest_NQR_line_MHz": 9.77}, "La2": {"Vzz_1e21_V_per_m2": -8.77, "asymmetry": 0.58, "isotope": "139La", "quadrupole_coupling_size_MHz": 43.7, "highest_NQR_line_MHz": 9.03}, "Pt": {"Vzz_1e21_V_per_m2": 43.9, "asymmetry": 0.05, "Vzz_axis": "along c (towards a neighbouring La)"}, "Cu": {"Vzz_1e21_V_per_m2": 7.01, "asymmetry": 0.03, "isotope": "63Cu", "quadrupole_coupling_size_MHz": 37.3, "highest_NQR_line_MHz": 18.7}, "Zn1": {"Vzz_1e21_V_per_m2": 3.03, "asymmetry": 0.36, "isotope": "67Zn", "quadrupole_coupling_size_MHz": 8.92, "highest_NQR_line_MHz": 2.61}, "Zn2": {"Vzz_1e21_V_per_m2": -2.67, "asymmetry": 0.44, "isotope": "67Zn", "quadrupole_coupling_size_MHz": 7.88, "highest_NQR_line_MHz": 2.28}}}, "ground_state": {"method": "r²SCAN", "program": "dft", "energy_above_hull_meV_per_atom": 34, "magnetic_order": "none"}, "notes_on_the_results": {"notes": ["By Löwdin's projections in the DFT code, Pt's d orbitals hold 9.16 electrons, and dxy + dx²−y² − (dxz + dyz)/2 − dz² is +0.07, with z along the axis of Vzz. These counts move charge from anions to cations, so they compare only between sites with like neighbours, and to about 0.03 electron. A positive imbalance makes Vzz more positive, but uneven p orbitals, which aren't counted, often outweigh it.", "The gradient at Pt is what is left of large parts that cancel.", "At La1, La2, Cu, Zn1 and Zn2, a coarser mesh of k-points may change the gradient by up to a quarter, or by 0.04 × 10²¹ V/m² where it is small."]}, "run_times": {"this_property": ["r²SCAN single point with electric field gradients (8 atoms, 2,700 k-points): 5.4 min on 4 vCPUs (Intel Xeon).", "r²SCAN single point with electric field gradients on a coarser k-mesh as a check (8 atoms, 1,344 k-points): 2.1 min on 4 vCPUs (Intel Xeon).", "r²SCAN single point (8 atoms, 600 k-points): 61 s on 4 vCPUs (AMD EPYC).", "Together these used 34 vCPU-minutes."]}}